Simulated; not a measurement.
{"formula": "C26H24Cl6Ga2P2", "space_group": "P-1", "property": "effective masses", "method": {"name": "r²SCAN+rVV10 without spin–orbit coupling or phonons, as the bare bands' conductivity masses, averaged over each edge's carriers at 300 K", "program": "The DFT code and BoltzTraP2 26.3.1"}, "notes": ["A carrier's mass is the harmonic mean over directions.", "The distance to the next band is the least at one k-point, among the states within 0.1 eV of the edge.", "Coordinates of k are in the reciprocal axes of the conventional cell.", "The remaining notes are on the crystal's structure and ground state.", "In a crystal of molecules, the gap in r²SCAN+rVV10 was typically 35 to 45% narrower than by G₀W₀ in our tests."], "structure": {"cell": {"a": 8.06, "b": 9.385, "c": 11.635, "alpha": 66.89, "beta": 77.57, "gamma": 65.87}, "sites": [["Ga", "2i", 0.1767, 0.2888, 0.2765], ["C", "2i", 0.0991, 0.1309, 0.8083], ["C", "2i", 0.1452, 0.0854, 0.9295], ["C", "2i", 0.2076, 0.0388, 0.7328], ["C", "2i", 0.2991, 0.9474, 0.9761], ["C", "2i", 0.3378, 0.4033, 0.8111], ["C", "2i", 0.351, 0.5544, 0.7913], ["C", "2i", 0.3642, 0.9017, 0.7786], ["C", "2i", 0.4012, 0.4971, 0.3656], ["C", "2i", 0.4163, 0.6472, 0.3454], ["C", "2i", 0.4097, 0.8558, 0.9011], ["C", "2i", 0.4536, 0.3029, 0.7431], ["C", "2i", 0.4768, 0.9225, 0.5174], ["C", "2i", 0.4816, 0.604, 0.7027], ["P", "2i", 0.4821, 0.21, 0.3199], ["H", "2i", -0.0212, 0.2382, 0.7722], ["H", "2i", 0.0608, 0.1572, 0.9883], ["H", "2i", 0.1686, 0.0754, 0.639], ["H", "2i", 0.236, 0.3651, 0.8797], ["H", "2i", 0.261, 0.6322, 0.8447], ["H", "2i", 0.2973, 0.4605, 0.4333], ["H", "2i", 0.3244, 0.7257, 0.3978], ["H", "2i", 0.3334, 0.9119, 0.0709], ["H", "2i", 0.3349, 0.9536, 0.502], ["H", "2i", 0.4437, 0.1842, 0.7604], ["H", "2i", 0.4381, 0.1547, 0.5389], ["H", "2i", 0.4694, 0.2507, 0.0625], ["Cl", "2i", 0.0034, 0.3479, 0.4355], ["Cl", "2i", 0.146, 0.5016, 0.1044], ["Cl", "2i", 0.1415, 0.085, 0.2521]], "relaxed_in": "r²SCAN+rVV10", "starting_structure": "a measured one from the Crystallography Open Database"}, "values": {"electron_mass_mₑ": 4.6, "electron_masses_by_direction_mₑ": {"at 2° from [10−1]": 1.9, "at 13° from b": 9.8, "at 20° from [1−11]": 36}, "electron_density_of_states_mass_mₑ": 6.4, "effective_density_of_conduction_states_at_300_K_per_cm3": 4e+20, "conduction_bottom_at": "zone-boundary point k = (0.5, 0.5, 0.5)", "distance_to_the_next_conduction_band_eV": 0.05, "hole_mass_mₑ": 5.8, "hole_masses_by_direction_mₑ": {"at 18° from b": 3.4, "at 26° from the normal to the bc plane": 5.8, "at 13° from [1−11]": 20}, "hole_density_of_states_mass_mₑ": 6.7, "effective_density_of_valence_states_at_300_K_per_cm3": 4.3e+20, "valence_top_at": "near k = (0.27, −0.17, 0.03)", "distance_to_the_next_valence_band_eV": 0.0}, "ground_state": {"method": "r²SCAN+rVV10", "program": "dft", "energy_above_hull_meV_per_atom": 112, "magnetic_order": "none"}, "notes_on_the_results": {"on_the_method": {"known_error": "We have no test on crystals of molecules or on bands as narrow as its electrons' and holes', whose masses depend strongly on the functional, and whose real carriers often hop as small polarons."}}, "run_times": {"this_property": ["r²SCAN+rVV10 single point with band energies, 6 runs (60 atoms, 18 k-points): from 17 s (bands at 38 k-points) to 1.7 min (bands at 270 k-points) on 16 vCPUs, summing to 4.9 min.", "BoltzTraP2, band interpolation and Boltzmann transport (60 atoms, 11 bands, 548 irreducible k-points): 5 s on 4 vCPUs (AMD EPYC).", "Together these used 79 vCPU-minutes."]}}